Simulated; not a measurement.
{"reaction": "[VO₂(OH)₂]⁻ + C₂H₅NO₂ ⇌ [VO₂(C₂H₄NO₂)(OH)]⁻ + H₂O", "what": "Exchange of hydroxide, oxide or water for C₂H₅NO₂, to give V(V) with 1 × glycinate, at a net charge of −1", "ligand": {"name": "glycinate", "as_a_neutral_molecule": "C₂H₅NO₂", "SMILES_without_its_movable_protons,_and_with_its_donors_numbered": "[NH2:1]CC([O-:2])=[O:3]"}, "about": "An equilibrium in water at 25 °C and infinite dilution, of the sort that decides what wet etches, cleans and polishes dissolve and keep in solution. A complex here has one central atom, and is given in its lowest form found, with whatever number of bound waters that has. Ions and ligands are crossed to fill series, so many of these species would really precipitate, polymerise or react further, or form too slowly to be seen, and none of that is considered.", "series": ["Exchange of hydroxide, oxide or water for C₂H₅NO₂, to give M(V) with 1 × glycinate, at a net charge of −1", "Exchange of hydroxide, oxide or water for L, with a charge of 0, to give V(V) with 1 × L, at a net charge of −1", "Exchange of hydroxide, oxide or water for C₂H₅NO₂, to give V(V) with n × glycinate, at a net charge of −1", "Exchange of hydroxide, oxide or water for C₂H₅NO₂, to give V(V) with 1 × glycinate, at a net charge of q"], "method": {"solvent": "There are two models of the water, both inside a continuum. The fuller one gives each solute 12 explicit outer waters, beyond any that are bound to its centre. The other has no outer waters. The continuum has no hydrogen bonds, and hydrates small or highly charged ions too weakly, so without outer waters a reaction that neutralises charge is often too favourable by many powers of ten.", "structures": "The learned potential OrbMol-v2, with a cheap continuum and corrections from DFT, searched the number of bound waters, the donors, the protons' places, the shape and the conformation. The lowest forms were then relaxed in B3LYP-D4 by PySCF, in C-PCM water with SMD's radii, with def2-SVP on H to F, def2-TZVP on heavier atoms (less the main groups' f functions), and diffuse functions on N, chalcogens and halogens. They were ranked by their free energy in ωB97M-V, the main method, less 8 kJ/mol for each bound water, which is our estimate of its gain from outer waters. The lowest was given outer waters, as were any close second and any likely form with one or two more bound waters, which may last only among outer ones. The lowest of those was then taken, by that method and the potential's vibrations, or by DFT's own where those were in doubt. It's used in every method. The model with no outer waters uses the form from which that cluster was begun, which needn't be its own lowest. Except under its clusters, a species is described below as it is with no outer waters.", "outer_waters": "The learned potential searched about 250 arrangements of the outer waters on that form, and B3LYP-D4 relaxed the whole of the likeliest cluster in which the solute keeps its protons and ligands. Its vibrations are from one-sided differences of DFT's forces, less the potential's estimate of their anharmonic error. A solute X has the chemical potential of X(H₂O)₁₂, less that of (H₂O)₁₂ at a twelfth of the liquid's concentration. One minimum so stands for the liquid's many arrangements. Bound waters may come off as it relaxes, which leaves more than 12 outer ones, and those further ones are subtracted at water's own chemical potential. The solute's conformation isn't searched again among the waters, so it may keep an inner hydrogen bond that they would really open. A free ligand, or an ion with only water's ligands, usually has the mean of two or three independent searches. Any CCSD(T) value with outer waters is ωB97M-V's, plus what CCSD(T) changes in the reaction without them, in which each proton is for this counted as H₃O⁺ less H₂O. There is none if a species has another form among the waters.", "free_energies": "All methods share the terms for nuclear motion: a rigid rotor with B3LYP-D4's unscaled harmonic vibrations, from differences of its forces, with Grimme's free-rotor entropy for modes under about 100 cm⁻¹. Small imaginary wavenumbers, which waters' nearly free turns often give, count as real. The terms include the spin's multiplicity and the symmetry number, which for a complex and its clusters is that of its donors on the nearest ideal polyhedron, halved if it's chiral and its ligand isn't. A linear complex has the whole molecule's, if that is larger. Other forms, conformers and orbital degeneracy aren't counted. Solutes are at 1 mol/L, and water is the pure liquid.", "stand_ins": "So it searched again, with a closed-shell element standing in for the centre, for the forms and outer waters of [VO₂(OH)₂]⁻, and for the forms and outer waters of [VO₂(C₂H₄NO₂)(OH)]⁻. DFT relaxed both results with the real element, and the second was taken if it was clearly lower or a new form.", "energies": "Final energies are single points by PySCF, in the def2-TZVPD basis with density fitting, in SMD's continuum of water at 25 °C, with SMD18's radii for Br and I and at least 2 Å for each metal. Elements past Kr have def2's scalar-relativistic core potentials, and there is no other relativity, no spin–orbit coupling and no counterpoise correction. The second continuum is C-PCM, with 1.2 times the van der Waals radii (1.32 Å for H, and at least 2.4 Å for metals) and no surface tensions. The values in a vacuum are on the same structures. There most ions with two or more negative charges don't bind their last electrons, which only the basis holds in. CCSD(T) is a composite estimate of its basis limit in a vacuum, with ωB97M-V's solvation energy added: Hartree–Fock in quadruple zeta, MP2's correlation extrapolated from triple and quadruple zeta (both by PySCF), and Psi4's DLPNO-CCSD(T) less its local MP2 in triple zeta, with its normal cut-offs, but for a tight one on pairs and looser ones on triples. The bases are jun-cc-pV(n+d)Z for H, B to F and Al to Cl, cc-pwCVnZ for the d block, and aug-cc-pwCVnZ less its highest diffuse shell for the heavier p block, with core potentials from Cu on. The d block's outer cores and the heavier p block's d shells are correlated, and other cores are frozen. On 14 small reactions of ours, the local approximation was 0.014 eV (0.6% of their mean size) from canonical CCSD(T) on average, and at most 0.04 eV (3%), and bound every complex a little too weakly. The local approximation can err more for a metal's oxo ions than for other species. On seven such reactions it was within 0.04 eV of canonical CCSD(T) for four, and off by 1.0, 2.2 and 2.3 powers of ten for the rest, the last being for HMnO₄'s pKa with no outer waters, which it puts at −2.0 against the canonical −4.3 (about 50% off).", "water": "With outer waters, a water molecule's chemical potential is the step from (H₂O)₁₂ to (H₂O)₁₃, by the means of about 16 searches of each. Without them, it's that of one molecule in the continuum, at 55.34 mol/L.", "properties": "Charges, spins and Wiberg's bond orders are of ωB97M-V's orbitals in SMD, in intrinsic atomic orbitals that are built on the free atoms' Hartree–Fock orbitals. The frontier levels are that calculation's too, where the lowest empty one is often a diffuse state, and the dipole is about the centre of mass.", "tests": "Of 464 species that were searched again with twice the starts, 13 came out over 14 kJ/mol lower with outer waters, which is 2.5 powers of ten in a constant, and 13 as much higher. The largest fall was 25 kJ/mol. Of 925 searches of outer waters on ions that had several, 1 ended over 25 kJ/mol above their middle one, or the lower of two. Such a stray is left out, but wouldn't be noticed in a complex with a ligand, which nearly always has only one. In 189 reactions with no outer waters, ωB97M-V/def2-QZVPPD was 2.9 kJ/mol from the main method on average (4.2% of their free energies' mean size). In 189 reactions with no outer waters, ωB97M-V by Psi4 was 0.9 kJ/mol from the main method on average (1.3% of their free energies' mean size).", "runs": "The runs below include those on rival forms, whose warnings needn't apply to the forms that are used."}, "doubts": ["Some of these results are doubtful; see the notes after them."], "results": [{"model": "with 12 outer waters", "equation": "[VO₂(OH)₂]⁻ + C₂H₅NO₂ ⇌ [VO₂(C₂H₄NO₂)(OH)]⁻ + H₂O", "known_error": "We found too few measured constants of this sort to check it. As a rough guide, this is the check of our binding constants. Against 553 binding constants that were measured, or follow from measured constants, ωB97M-V's values with 12 outer waters were 2.5 powers of ten off on average (50% of their mean size), with a mean error of +1.8.", "scatter": "Independent searches of one solute's outer waters scatter by about 6 kJ/mol, which here is a standard deviation of about 1.3 in the value.", "log₁₀ K of exchange": {"ωB97M-V": -1.8, "PBE0-D3(BJ)": -3.2, "r²SCAN-D4": -3.7}}, {"model": "with no outer waters", "equation": "[VO₂(OH)₂]⁻ + C₂H₅NO₂ ⇌ [VO₂(C₂H₄NO₂)(OH)]⁻ + H₂O", "known_error": "We found too few measured constants of this sort to check it. As a rough guide, this is the check of our binding constants. Against 553 binding constants that were measured, or follow from measured constants, ωB97M-V's values with no outer waters were 9.3 powers of ten off on average (185% of their mean size), with a mean error of +9.3.", "log₁₀ K of exchange": {"ωB97M-V": 0.7, "PBE0-D3(BJ)": 0.2, "r²SCAN-D4": 0.1, "LC-ωPBE-D3(BJ)": 0.7}, "in_another_continuum": {"ωB97M-V in C-PCM": 2.7}}], "free_energy's_parts_kJ_per_mol": {"ωB97M-V energy in a vacuum": -166.9, "ωB97M-V SMD solvation": 144.6, "B3LYP-D4 nuclear motion, with spin and symmetry": 18.5, "total with no outer waters": -3.8, "ωB97M-V change to the model with outer waters": 14.1, "total with 12 outer waters": 10.3}, "species": [{"species": "[VO₂(OH)₂]⁻", "spin": "singlet", "coordination_number": 4, "shape": "tetrahedral", "bonds_to_the_centre": [{"donor": "O", "B3LYP-D4_lengths_Å": [1.628, 1.633], "ωB97M-V_bond_orders": [1.69, 1.68]}, {"donor": "OH", "B3LYP-D4_lengths_Å": [1.829, 1.829], "ωB97M-V_bond_orders": [0.76, 0.76]}], "ωB97M-V_charges_e": {"V": 1.43, "OH, on average": -0.47, "O, on average": -0.75}, "most_positive_proton": {"on": "O", "ωB97M-V_charge_e": 0.404, "B3LYP-D4_bond_length_Å": 0.971}, "ωB97M-V_levels_eV": {"highest filled": -10.254, "lowest empty": 0.835}, "ωB97M-V_dipole_D": 5.62, "ωB97M-V_SMD_solvation_energy_kJ_per_mol": -290.9, "CCSD_T1_diagnostic": 0.0321, "B3LYP-D4_zero_point_energy_kJ_per_mol": 84.0, "symmetry_number": 2, "searched": {"relaxations by the learned potential": 528, "constitutions ranked by DFT": 24, "forms that DFT began to relax": 11}, "its_clusters_with_outer_waters": [{"hydrogen_bonds_given_to_the_outer_waters": 2, "hydrogen_bonds_taken_from_them": 6, "ωB97M-V_charge_on_them_e": -0.19, "B3LYP-D4_bonds_to_the_centre_Å": {"O": [1.629, 1.656], "OH": [1.798, 1.811]}, "ωB97M-V_chemical_potential_less_that_with_no_outer_waters_kJ_per_mol": 3.6}, {"hydrogen_bonds_given_to_the_outer_waters": 2, "hydrogen_bonds_taken_from_them": 6, "ωB97M-V_charge_on_them_e": -0.18, "B3LYP-D4_bonds_to_the_centre_Å": {"O": [1.641, 1.649], "OH": [1.788, 1.813]}, "ωB97M-V_chemical_potential_less_that_with_no_outer_waters_kJ_per_mol": 5.6}, {"hydrogen_bonds_given_to_the_outer_waters": 2, "hydrogen_bonds_taken_from_them": 7, "ωB97M-V_charge_on_them_e": -0.22, "B3LYP-D4_bonds_to_the_centre_Å": {"O": [1.627, 1.655], "OH": [1.791, 1.824]}, "ωB97M-V_chemical_potential_less_that_with_no_outer_waters_kJ_per_mol": 5.6}]}, {"species": "C₂H₅NO₂", "spin": "singlet", "the_ligands'_movable_protons_are_on": {"amine N": 1}, "most_positive_proton": {"on": "N", "ωB97M-V_charge_e": 0.39, "B3LYP-D4_bond_length_Å": 1.029}, "ωB97M-V_most_negative_donor's_charge_e": -0.76, "ωB97M-V_levels_eV": {"highest filled": -9.966, "lowest empty": 1.012}, "ωB97M-V_dipole_D": 15.44, "ωB97M-V_SMD_solvation_energy_kJ_per_mol": -195.6, "CCSD_T1_diagnostic": 0.016, "B3LYP-D4_zero_point_energy_kJ_per_mol": 213.5, "symmetry_number": 1, "searched": {"relaxations by the learned potential": 264, "constitutions ranked by DFT": 4, "forms that DFT began to relax": 11}, "its_clusters_with_outer_waters": [{"hydrogen_bonds_given_to_the_outer_waters": 3, "hydrogen_bonds_taken_from_them": 3, "ωB97M-V_charge_on_them_e": -0.06, "ωB97M-V_chemical_potential_less_that_with_no_outer_waters_kJ_per_mol": -8.4}, {"hydrogen_bonds_given_to_the_outer_waters": 2, "hydrogen_bonds_taken_from_them": 3, "ωB97M-V_charge_on_them_e": -0.11, "ωB97M-V_chemical_potential_less_that_with_no_outer_waters_kJ_per_mol": -5.4}, {"hydrogen_bonds_given_to_the_outer_waters": 3, "hydrogen_bonds_taken_from_them": 5, "ωB97M-V_charge_on_them_e": -0.12, "ωB97M-V_chemical_potential_less_that_with_no_outer_waters_kJ_per_mol": -6.4}]}, {"species": "[VO₂(C₂H₄NO₂)(OH)]⁻", "spin": "singlet", "coordination_number": 5, "shape": "distorted trigonal bipyramidal", "opposite_each_other": ["OH and amine N of C₂H₄NO₂"], "bonds_to_the_centre": [{"donor": "carboxyl O of C₂H₄NO₂", "B3LYP-D4_lengths_Å": [2.042], "ωB97M-V_bond_orders": [0.36]}, {"donor": "amine N of C₂H₄NO₂", "B3LYP-D4_lengths_Å": [2.183], "ωB97M-V_bond_orders": [0.35]}, {"donor": "O", "B3LYP-D4_lengths_Å": [1.626, 1.63], "ωB97M-V_bond_orders": [1.74, 1.74]}, {"donor": "OH", "B3LYP-D4_lengths_Å": [1.87], "ωB97M-V_bond_orders": [0.7]}], "ωB97M-V_charges_e": {"V": 1.39, "C₂H₄NO₂": -0.49, "OH": -0.5, "O, on average": -0.7}, "most_positive_proton": {"on": "O", "ωB97M-V_charge_e": 0.387, "B3LYP-D4_bond_length_Å": 0.97}, "ωB97M-V_levels_eV": {"highest filled": -10.011, "lowest empty": 0.559}, "ωB97M-V_dipole_D": 8.86, "ωB97M-V_SMD_solvation_energy_kJ_per_mol": -311.1, "CCSD_T1_diagnostic": 0.0286, "B3LYP-D4_zero_point_energy_kJ_per_mol": 237.0, "symmetry_number": 1, "searched": {"relaxations by the learned potential": 352, "constitutions ranked by DFT": 58, "forms that DFT began to relax": 18}, "B3LYP-D4_harmonic_wavenumbers_cm⁻¹": "58 97 133 168 237 247 268 284 322 341 396 442 519 572 602 638 726 734 923 927 957 971 1070 1098 1157 1307 1338 1381 1428 1585 1666 3073 3133 3488 3559 3785", "B3LYP-D4_atoms_Å": "V 0.000 0.000 0.000; N -0.839 1.635 1.178; C 0.199 2.386 1.889; C 1.476 2.323 1.065; O 2.424 3.083 1.281; O 1.477 1.401 0.158; H -1.338 2.244 0.524; H -1.540 1.258 1.819; H 0.405 1.903 2.857; H -0.083 3.431 2.081; O 1.151 -0.740 -1.275; O -0.044 -1.051 1.241; O -1.390 -0.050 -0.850; H 2.078 -0.762 -0.992", "its_clusters_with_outer_waters": [{"hydrogen_bonds_given_to_the_outer_waters": 3, "hydrogen_bonds_taken_from_them": 8, "ωB97M-V_charge_on_them_e": -0.36, "B3LYP-D4_bonds_to_the_centre_Å": {"carboxyl O of C₂H₄NO₂": [2.04], "amine N of C₂H₄NO₂": [2.138], "O": [1.614, 1.652], "OH": [1.875]}, "ωB97M-V_chemical_potential_less_that_with_no_outer_waters_kJ_per_mol": 3.3}], "the_first_cluster's_B3LYP-D4_atoms_Å": "V 0.000 0.000 0.000; N -0.989 1.727 0.781; C -0.076 2.650 1.456; C 1.293 2.511 0.819; O 2.199 3.327 1.010; O 1.431 1.451 0.086; H -1.452 2.196 -0.011; H -1.743 1.403 1.405; H 0.025 2.373 2.517; H -0.416 3.695 1.408; O 1.261 -0.852 -1.095; O -0.036 -0.842 1.376; O -1.348 -0.317 -0.902; H 2.199 -0.751 -0.827; O 1.086 -0.069 -3.725; H 1.199 -0.329 -2.777; H 0.232 0.416 -3.721; O -2.689 2.955 -1.468; H -3.305 2.261 -1.153; H -2.219 2.503 -2.199; O -3.927 0.580 -0.520; H -4.612 0.043 -0.944; H -3.072 0.128 -0.709; O -3.498 -1.885 3.105; H -2.871 -2.396 2.531; H -4.371 -2.267 2.929; O -1.605 -3.142 1.590; H -1.842 -3.216 0.635; H -0.981 -2.384 1.598; O -1.436 1.113 -3.265; H -1.467 0.539 -2.461; H -2.124 0.764 -3.852; O -2.056 -3.020 -1.161; H -1.983 -2.044 -1.099; H -1.161 -3.269 -1.499; O 0.553 -3.358 -2.015; H 0.547 -3.191 -2.985; H 0.847 -2.495 -1.635; O 3.800 0.039 -0.173; H 4.376 0.340 -0.892; H 3.144 0.760 -0.055; O 0.589 -2.569 -4.711; H 0.741 -1.629 -4.432; H -0.299 -2.575 -5.100; O -3.427 0.762 2.227; H -3.752 0.689 1.304; H -3.435 -0.167 2.557; O 1.710 5.496 2.673; H 1.898 4.727 2.086; H 2.580 5.782 2.989"}], "notes_on_the_results": {"doubts": ["[VO₂(OH)₂]⁻: CCSD's T1 diagnostic is large, at 0.032, so CCSD(T) is less sure than usual."]}, "run_times": ["a search by a learned potential (OrbMol-v2, with a cheap continuum), with single points by B3LYP-D4 in C-PCM water in PySCF, 4 runs (3 to 13 atoms): 18 to 89 s each on 8 vCPUs (AMD EPYC, Intel Xeon).", "relaxation of the likeliest forms by B3LYP-D4 in C-PCM water, in PySCF, 6 runs (3 to 10 atoms): 17 to 198 s each on 4 vCPUs (AMD EPYC, Intel Xeon).", "a search by a learned potential (OrbMol-v2, with a cheap continuum), with single points and forces by B3LYP-D4 in C-PCM water in PySCF, 2 runs (16 to 23 atoms): 152 to 651 s each on 8 vCPUs (AMD EPYC).", "a search by a learned potential (OrbMol-v2, with a cheap continuum and a closed-shell stand-in for the centre), with single points by B3LYP-D4 in C-PCM water in PySCF (13 atoms): 62 s on 8 vCPUs (AMD EPYC).", "a search by a learned potential (OrbMol-v2, with a cheap continuum and a closed-shell stand-in for the centre), with single points and forces by B3LYP-D4 in C-PCM water in PySCF, 2 runs (16 to 23 atoms): 234 to 885 s each on 8 vCPUs (AMD EPYC, Intel Xeon).", "vibrations by B3LYP-D4 in C-PCM water, in PySCF, 3 runs (3 to 10 atoms): 5 to 87 s each on 4 vCPUs (AMD EPYC).", "def2-TZVPD single points in PySCF, in four functionals in SMD water, and in ωB97M-V also in C-PCM and a vacuum, 8 runs (3 to 14 atoms): 11 to 458 s each on 4 vCPUs (AMD EPYC, Intel Xeon).", "a search for forms with more bound waters by a learned potential (OrbMol-v2, with a cheap continuum), with single points by B3LYP-D4 in C-PCM water in PySCF, 2 runs (13 to 20 atoms): 42 to 101 s each on 8 vCPUs (AMD EPYC, Intel Xeon).", "a search of outer waters by a learned potential (OrbMol-v2, with a cheap continuum), 7 runs (43 to 50 atoms): 366 to 1,175 s each on 32 vCPUs (AMD EPYC, Intel Xeon).", "relaxation with outer waters by B3LYP-D4 in C-PCM water, in PySCF, 11 runs (43 to 50 atoms): 357 to 1,073 s each on 16 vCPUs (AMD EPYC, Intel Xeon).", "a search of outer waters by a learned potential (OrbMol-v2, with a cheap continuum), with a closed-shell stand-in for the centre, 4 runs (43 to 50 atoms): 455 to 1,473 s each on 32 vCPUs (AMD EPYC, Intel Xeon).", "vibrations with outer waters by B3LYP-D4 in C-PCM water, in PySCF, 8 runs (43 to 50 atoms): 1,447 to 2,607 s each on 32 vCPUs (AMD EPYC).", "def2-TZVPD single points in PySCF, in three functionals in SMD water, 7 runs (43 to 50 atoms): 569 to 1,675 s each on 16 vCPUs (AMD EPYC, Intel Xeon).", "relaxation of the likeliest forms by B3LYP-D4 in C-PCM water, in PySCF, 2 runs (17 to 23 atoms): 517 to 534 s each on 8 vCPUs (AMD EPYC, Intel Xeon).", "vibrations by B3LYP-D4 in C-PCM water, in PySCF (14 atoms): 204 s on 16 vCPUs (AMD EPYC)."]}